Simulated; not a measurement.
{"formula": "NaNd3GeS7", "space_group": "P6_3", "property": "piezoelectric response", "method": {"name": "r²SCAN, from the Berry phases and stresses of strained cells, the Born charges and the vibrations at Γ, at 0 K", "program": "our DFT code", "known_error": "In our tests of r²SCAN on three crystals like wurtzite, d₃₃ was 2 to 20% from the measured one, and a soft crystal's coefficients, or those whose electrons' and atoms' parts largely cancel, can be much further off; none of those tests used our PAW files with 4f in the core."}, "notes": ["The coefficients are the independent ones of one domain, in Voigt's notation, with x along a and y in the plane of a and b. e is for a held strain, and d for a free crystal. Both change sign in the inverted crystal.", "The remaining notes are on the crystal's structure and ground state.", "Nd is calculated as trivalent, with its 4f electrons held in the core, so their moment and levels are left out. Its PAW file is pslibrary's, regenerated with an added f projector that was set by agreement with VASP.", "The gap in r²SCAN is usually too narrow, but the 4f levels that are left out, above all Pr's and Tb's, can really lie inside a wide gap, and make the real one narrower still."], "structure": {"cell": {"a": 10.282, "c": 5.846}, "sites": [["Na", "2a", 0, 0, 0], ["Nd", "6c", 0.127, 0.3603, 0.2702], ["Ge", "2b", "1/3", "2/3", 0.8542], ["S", "2b", "1/3", "2/3", 0.4806], ["S", "6c", 0.0915, 0.2576, 0.7482], ["S", "6c", 0.1075, 0.5874, 0.0082]], "relaxed_in": "r²SCAN", "starting_structure": "a calculated one from the Materials Project"}, "values": {"largest_longitudinal_e_C_per_m2": 1.16, "largest_longitudinal_d_pC_per_N": 23.0, "largest_shear_d_pC_per_N": 26.7, "size_of_hydrostatic_d_pC_per_N": 2.1, "largest_longitudinal_g_mV_m_per_N": 116, "largest_thickness_coupling_k2_percent": 7.8, "largest_shear_thickness_coupling_k2_percent": 9.5, "largest_clamped_film_e31f_C_per_m2": 0.98, "largest_harvesting_figure_GPa": 5.4, "e_C_per_m2": {"e14": -0.1, "e15": -0.21, "e31": -0.36, "e33": 1.16}, "d_pC_per_N": {"d14": -2.3, "d15": -4.9, "d31": -10.4, "d33": 23.0}, "elastic_constants_GPa": {"C11": 112, "C12": 37.5, "C13": 52.4, "C33": 98.1, "C44": 42.3}}, "ground_state": {"method": "r²SCAN", "program": "our DFT code", "energy_above_hull_meV_per_atom": 3, "magnetic_order_without_4f_moments": "none"}, "notes_on_the_results": {"notes": ["The longitudinal e is largest in size along c, at +1.16 C/m². Of that, +0.14 comes from the electrons with the atoms held, and +1.02 from the atoms' shifts, to which the vibration at 115 cm⁻¹ (62% S, 23% Na and 11% Ge, by kinetic energy) gives +0.57.", "A plate's most nearly longitudinal thickness vibration has a coupling k² of up to 7.8%, with the plate's normal along c. Along it, the static permittivity with the cell held is 18.4, and the stiffness against stretching is 98 GPa. A shear thickness vibration's k² is up to 9.5%, with the normal along any direction 34° from c. Its motion is along (x, y, z) = (0.78, −0.02, −0.62) if the normal lies between x and z, with an e of 0.66 C/m² in size and a stiffness at zero field of 27.8 GPa. The static permittivity along that normal is 17.0.", "In a film that its substrate holds in the plane, the transverse coefficient e₃₁,f, which is the charge on its faces for a stretch in the plane, is up to 0.98 C/m² in size, with the film's normal along c. With that normal, e₃₁,f is −0.98 C/m² for any stretch in the plane. Of the −0.98, −0.12 comes from the electrons with the atoms held, and −0.86 from the atoms' shifts. The harvesting figure e₃₁,f²/ε is up to 5.4 GPa, with the normal along c, where the film's relative permittivity is 20.0.", "In size, the largest longitudinal d is 23.0 pC/N, along c. The largest voltage coefficient g of a plate with electrodes on its faces, which is d over the free crystal's permittivity, both along its normal, is 116 mV m/N, along c. The largest shear coefficient of any cut is 26.7 pC/N in size, with the field along any direction 34° from c, and the shear in a plane that contains the field. The hydrostatic coefficient, which is the polarisation that an equal pressure on all sides gives, is 2.1 pC/N in size. For a field along the polar axis, in whichever sense gives the larger result, the least of the three principal strain coefficients is −10.4 pC/N."]}, "run_times": {"this_property": ["Our DFT code, r²SCAN DFPT Γ-point phonons, permittivity and Born charges with their ground state (24 atoms, 45 k-points, 96-point k-mesh for the field's response in a reduced basis): 28 min on 16 vCPUs (Intel Xeon).", "Our DFT code, r²SCAN single point with Berry-phase polarisation, 3 runs (24 atoms, 45 k-points): 45 to 57 s each on 4 vCPUs (Intel Xeon), summing to 2.6 min.", "Our DFT code, r²SCAN single point with Berry-phase polarisation, 2 runs (24 atoms, 45 k-points): 22 to 38 s each on 16 vCPUs.", "Together these used 7.9 vCPU-hours."]}}